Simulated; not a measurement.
{"formula": "DyMn2", "space_group": "Fd-3m", "property": "altermagnetism and spin splitting", "method": {"name": "r²SCAN", "program": "our DFT code", "known_error": "Its classing of a given order agreed with a second analysis for all 137 antiferromagnets in our tests, so it is as sure as the calculated order and structure."}, "notes": ["The class leaves out the moments of the 4f electrons that are held in the core, and so holds only while those have no order of their own.", "The remaining notes are on the crystal's structure and ground state.", "Dy is calculated as trivalent, with its 4f electrons held in the core, so their moment and levels are left out. Its PAW file is pslibrary's, regenerated with an added f projector that was set by agreement with VASP.", "r²SCAN can give a metal moments that are too large, or that the real one lacks, and can choose the wrong order.", "r²SCAN's large moments on Mn made several metals' volumes over 5% too large in our tests."], "caution": "The crystal's structure or ground state is in some doubt; see the notes after the results.", "structure": {"origin_choice": 2, "cell": {"a": 7.815}, "sites": [["Dy", "8a", 0.125, 0.125, 0.125], ["Mn", "16d", 0.5, 0.5, 0.5]], "relaxed_in": "r²SCAN", "starting_structure": "a calculated one from the Materials Project"}, "values": {"is_altermagnet_without_4f_moments": false, "largest_spin_moment_within_a_sphere_without_4f_moments_μB": 3.86, "best_other_order_less_best_altermagnet_meV_per_magnetic_atom": -20}, "ground_state": {"method": "r²SCAN", "program": "our DFT code", "energy_above_hull_meV_per_atom": 0, "magnetic_order_without_4f_moments": "antiferromagnetic"}, "notes_on_the_results": {"notes": ["In the calculated order, spins are opposed in 2/3 of the Mn–Mn pairs at 2.76 Å. The real crystal's pattern can be another.", "It isn't an altermagnet, since a translation takes one spin's atoms to the other's, which makes the two spins' bands the same at every k-point. Of the orders that were searched, the best altermagnet lies 20 meV per Mn higher. That compares the best order of each sort on the structure and k-points of the search's rougher runs, and so leaves out what each gains by relaxing.", "The remaining notes are on the crystal's structure and ground state.", "In its magnetic order, a distortion strains the crystal by up to 0.8% and shifts atoms by up to 0.07 Å, which is averaged out in the structure that is given."]}}